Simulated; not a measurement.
{"material": "amorphous Sn₆₇Ga₂₇Zn₆ oxide", "family": "amorphous oxide semiconductors", "design": {"base": "Sn", "second": "Ga", "second_percent": 27, "third": "Zn", "third_percent": 6, "fourth": null, "fourth_percent": 0}, "nominal_atomic_percent": {"Ga": 9.63, "O": 64.35, "Sn": 23.89, "Zn": 2.14}, "method": "One cell of this glass, which learned potentials quenched from the melt and DFT then relaxed. One cell's values scatter about the glass's. Springs kept the hot anions from pairing. So fast a quench leaves more disorder than a real glass has, and the composition may really crystallise or unmix. VASP then calculated the cells in r²SCAN+rVV10 at one k-point, without spin. A cell counts as relaxed if no force is over 0.15 eV/Å. A learned potential proposes how the ions follow a strain or a field, and directions in which it slides are pinned. That can leave one cell's modulus a fifth too high. The moduli are Voigt's averages, an upper bound. Neighbours are counted within 1.32 times the cation's usual distance to its three nearest anions, and their means are over the cations. The mean bond length averages each kind of bond's median. The formation energy is from the elements' crystals and molecules, whose runs had their own cutoff and k-meshes, with no correction. The electrons' responses are plain r²SCAN's. ε∞ is from our DFT code, by perturbation theory on a 3×3×3 mesh, with the cells as VASP had relaxed them. The ions' part of κ is VASP's, with Born charges from a finite field at one k-point. The spectrum is VASP's, of independent electrons on a 3×3×3 mesh, with the empty bands raised by HSE06's shift. Tauc's line is fitted where α is 30,000 to 200,000 per cm, and no gap is given where it ends well below the cells' lowest transitions. The index is at 633 nm, from our DFT code's ε∞, with that spectrum's dispersion.", "check_against_measurements": {"summary": "Against measurements on dense films and bulk glasses of oxides and oxynitrides, this method's mean error, and its root-mean-square error in a change, were: density 1% low and 5% (45 cases); Young's modulus 18% low and 21% (29 cases); index 1% high and 3% (34 cases); dielectric constant κ 3% low and 37% (76 cases); Tauc gap 13% low and 23% (31 cases, and 1 with no value). Over amorphous materials of all sorts, they were 1% high and 2% for 50 bond lengths, and 1% high and 13% for 53 coordination numbers. No formation energy or thermal conductivity was compared. Those cases had ε∞ from VASP's finite field at one k-point, so the index and κ with our DFT code's ε∞ haven't been compared with measurements.", "properties": {"density": {"bar": "met", "least_change_taken_as_resolved": "12%"}, "Young's modulus": {"bar": "missed, with an error in a change of 21% (23% among films), against a bar of 11% and 64% for predicting no change", "least_change_taken_as_resolved": "26%"}, "refractive index": {"bar": "missed, with an error in a change of 4.1% among films, against a bar of 3.5% and 19% for predicting no change", "least_change_taken_as_resolved": "7%"}, "dielectric constant κ": {"bar": "missed, with an error in a change of 37% (45% among films), against a bar of 15% and 90% for predicting no change", "least_change_taken_as_resolved": "57%"}, "mean bond length": {"bar": "missed, with an error in a change of 2.7% among films, against a bar of 2% and 22% for predicting no change", "least_change_taken_as_resolved": "4%"}, "mean coordination number": {"bar": "missed, with an error in a change of 13% (15% among films), against a bar of 10% and 69% for predicting no change", "least_change_taken_as_resolved": "17%"}}}, "atoms_in_the_cell": {"Ga": 10, "O": 65, "Sn": 24, "Zn": 2}, "density_g_per_cm3": 6.328, "youngs_modulus_gpa": 147.479, "mean_coordination": 5.5, "mean_bond_length_angstrom": 2.031, "formation_energy_ev_per_atom": -1.809, "static_dielectric_constant": 12.502, "refractive_index": 2.102, "bulk_modulus_gpa": 130.182, "shear_modulus_gpa": 56.239, "electronic_dielectric_constant": 4.214, "hse06_gap_between_levels_at_gamma_ev": 2.293, "failures": [], "structure_from_the_learned_potential": {"cubic_cell_side_angstrom": 10.748, "positions_angstrom": {"Ga": [[1.602, 7.614, 8.868], [9.815, 9.083, 4.003], [1.249, 2.284, 0.963], [3.311, 1.747, 7.769], [4.004, 3.249, 1.557], [6.311, 1.673, 6.165], [2.744, 4.769, 6.347], [5.899, 5.272, 0.823], [4.177, 5.985, 9.336], [8.145, 3.639, 4.547]], "O": [[1.068, 5.073, 5.577], [5.859, 6.129, 5.764], [4.991, 9.393, 10.49], [5.594, 9.874, 2.378], [8.191, 8.125, 3.489], [9.716, 0.835, 8.041], [6.523, 10.731, 7.043], [0.302, 4.834, 10.649], [8.455, 9.19, 8.635], [10.206, 2.769, 1.274], [1.164, 2.132, 9.772], [2.693, 5.042, 9.887], [3.648, 4.129, 4.864], [8.264, 1.523, 6.103], [10.374, 3.827, 7.905], [9.903, 0.199, 4.109], [9.756, 6.444, 4.974], [7.249, 3.95, 0.863], [2.458, 3.367, 7.584], [6.428, 6.886, 1.666], [7.82, 2.366, 3.131], [1.188, 7.569, 10.726], [9.952, 3.398, 3.932], [4.259, 7.865, 3.455], [2.106, 10.258, 10.112], [4.023, 5.559, 7.419], [10.266, 8.606, 2.116], [2.997, 1.709, 1.097], [8.65, 4.21, 6.258], [8.55, 2.959, 9.728], [3.426, 7.6, 8.749], [1.641, 2.018, 4.19], [1.029, 9.11, 4.556], [7.733, 8.531, 0.227], [2.968, 9.439, 1.631], [6.142, 8.498, 5.574], [6.168, 0.501, 4.503], [8.228, 0.419, 1.544], [10.358, 10.219, 10.384], [4.879, 3.777, 10.664], [0.952, 9.07, 7.866], [6.608, 2.748, 7.992], [1.467, 6.326, 2.831], [3.303, 10.533, 4.684], [6.005, 6.002, 9.757], [6.039, 8.119, 8.204], [4.703, 2.187, 3.032], [5.587, 1.38, 0.762], [0.684, 0.574, 1.877], [9.57, 5.602, 2.105], [4.307, 0.967, 9.112], [2.178, 3.914, 1.64], [1.893, 0.652, 7.221], [6.371, 3.229, 5.128], [0.849, 6.079, 8.104], [4.11, 9.533, 7.114], [4.414, 1.772, 6.324], [4.907, 4.741, 2.394], [3.856, 6.581, 0.69], [7.456, 5.357, 3.948], [8.996, 8.877, 5.736], [2.878, 7.642, 5.816], [8.404, 6.636, 7.338], [8.689, 6.25, 10.514], [6.987, 0.553, 9.534]], "Sn": [[0.719, 0.263, 8.853], [6.471, 2.584, 10.047], [10.119, 5.566, 6.8], [4.643, 7.454, 6.837], [9.173, 4.34, 0.439], [6.427, 1.048, 2.556], [7.611, 7.283, 9.139], [8.67, 2.748, 7.695], [1.92, 5.809, 0.885], [2.229, 9.543, 6.299], [3.505, 2.029, 4.58], [8.394, 10.3, 10.453], [7.694, 7.084, 5.242], [0.999, 9.41, 0.95], [5.493, 4.81, 4.298], [3.822, 0.166, 0.301], [5.074, 9.566, 4.328], [4.791, 8.161, 1.494], [9.599, 1.537, 2.705], [0.067, 5.174, 3.737], [8.49, 10.34, 6.926], [1.211, 4.062, 9.024], [8.495, 7.31, 1.671], [5.479, 10.049, 8.573]], "Zn": [[2.368, 7.664, 3.914], [1.247, 0.215, 3.796]]}}, "structure_relaxed_by_dft": {"cubic_cell_side_angstrom": 10.737, "positions_angstrom": {"Ga": [[1.609, 7.606, 8.857], [9.814, 9.066, 4.007], [1.235, 2.283, 0.961], [3.299, 1.752, 7.766], [3.994, 3.247, 1.551], [6.298, 1.687, 6.163], [2.739, 4.786, 6.345], [5.895, 5.268, 0.834], [4.188, 5.96, 9.34], [8.128, 3.645, 4.526]], "O": [[1.058, 5.065, 5.563], [5.861, 6.123, 5.778], [4.994, 9.38, 10.481], [5.59, 9.865, 2.377], [8.174, 8.131, 3.49], [9.704, 0.834, 8.041], [6.511, 10.716, 7.031], [0.297, 4.824, 10.643], [8.441, 9.183, 8.627], [10.173, 2.754, 1.261], [1.151, 2.125, 9.753], [2.683, 5.032, 9.883], [3.634, 4.145, 4.85], [8.259, 1.527, 6.088], [10.354, 3.831, 7.897], [9.896, 0.198, 4.119], [9.749, 6.448, 4.957], [7.237, 3.937, 0.871], [2.444, 3.372, 7.572], [6.424, 6.887, 1.675], [7.812, 2.365, 3.119], [1.187, 7.562, 10.716], [9.947, 3.392, 3.917], [4.264, 7.845, 3.463], [2.111, 10.242, 10.097], [4.036, 5.537, 7.427], [10.263, 8.582, 2.118], [2.988, 1.712, 1.067], [8.637, 4.215, 6.244], [8.528, 2.969, 9.705], [3.439, 7.591, 8.747], [1.636, 2.023, 4.165], [1.03, 9.089, 4.56], [7.727, 8.523, 0.234], [2.967, 9.429, 1.636], [6.152, 8.491, 5.564], [6.172, 0.501, 4.5], [8.226, 0.404, 1.554], [10.35, 10.196, 10.373], [4.867, 3.782, 10.635], [0.946, 9.06, 7.852], [6.598, 2.744, 7.964], [1.464, 6.325, 2.827], [3.297, 10.521, 4.678], [6.025, 5.989, 9.749], [6.038, 8.108, 8.201], [4.685, 2.164, 3.018], [5.585, 1.388, 0.761], [0.682, 0.566, 1.878], [9.557, 5.596, 2.108], [4.305, 0.972, 9.107], [2.157, 3.915, 1.659], [1.887, 0.648, 7.203], [6.347, 3.233, 5.099], [0.858, 6.073, 8.08], [4.106, 9.523, 7.101], [4.399, 1.774, 6.316], [4.895, 4.733, 2.394], [3.852, 6.576, 0.692], [7.443, 5.372, 3.935], [9.001, 8.866, 5.746], [2.873, 7.607, 5.828], [8.409, 6.627, 7.34], [8.692, 6.243, 10.5], [6.982, 0.559, 9.524]], "Sn": [[0.719, 0.257, 8.84], [6.453, 2.582, 10.021], [10.111, 5.565, 6.783], [4.642, 7.437, 6.848], [9.155, 4.336, 0.438], [6.421, 1.047, 2.553], [7.612, 7.277, 9.134], [8.667, 2.746, 7.679], [1.915, 5.805, 0.885], [2.229, 9.523, 6.29], [3.495, 2.047, 4.574], [8.388, 10.292, 10.445], [7.692, 7.085, 5.241], [1.001, 9.397, 0.954], [5.48, 4.831, 4.296], [3.823, 0.162, 0.301], [5.073, 9.561, 4.333], [4.786, 8.155, 1.499], [9.592, 1.53, 2.711], [0.07, 5.167, 3.725], [8.477, 10.336, 6.917], [1.202, 4.058, 9.014], [8.489, 7.309, 1.678], [5.473, 10.035, 8.564]], "Zn": [[2.373, 7.632, 3.918], [1.262, 0.205, 3.794]]}}, "run_times": ["r²SCAN response to a field in our DFT code, 4 runs (101 to 104 atoms): 27 to 34 s each on one H100."]}